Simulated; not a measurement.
{"formula": "La2MnPd3P4", "space_group": "P-4m2", "property": "altermagnetism and spin splitting", "method": {"name": "r²SCAN", "program": "dft", "known_error": "Its classing of a given order agreed with a second analysis for all 137 antiferromagnets in our tests, so it is as sure as the calculated order and structure."}, "notes": ["In the calculated order, spins are opposed in all of the Mn–Mn pairs at 4.32 Å and in none at 6.11 Å. The real crystal's pattern can be another.", "The remaining notes are on the crystal's structure and ground state.", "r²SCAN can give a metal moments that are too large, or that the real one lacks, and can choose the wrong order."], "values": {"is_altermagnet": false, "largest_spin_moment_within_a_sphere_μB": 3.75}, "structure": {"cell": {"a": 4.318, "c": 9.731}, "sites": [["La", "2g", 0, 0.5, 0.2608], ["Mn", "1a", 0, 0, 0], ["Pd", "1b", 0.5, 0.5, 0], ["Pd", "2g", 0, 0.5, 0.6112], ["P", "1c", 0.5, 0.5, 0.5], ["P", "1d", 0, 0, 0.5], ["P", "2g", 0, 0.5, 0.8664]], "relaxed_in": "r²SCAN", "starting_structure": "a calculated one from the Alexandria database"}, "ground_state": {"method": "r²SCAN", "program": "dft", "energy_above_hull_meV_per_atom": 52, "magnetic_order": "antiferromagnetic"}, "notes_on_the_results": {"notes": ["It isn't an altermagnet, since a translation takes one spin's atoms to the other's, which makes the two spins' bands the same at every k-point. None of the orders that were searched is one."]}}